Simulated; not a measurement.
{"formula": "Ba2CuHfSe5", "space_group": "Cmc2_1", "property": "relaxed structure and formation energy", "method": {"name": "r²SCAN+rVV10", "program": "dft"}, "notes": ["A learned potential took the relaxation's first steps, and DFT finished it. No distortion of lower symmetry was looked for, except any that an order of spins or orbitals brings, so the crystal may be unstable against one.", "The values with spin–orbit coupling rest on a further run, with no atom moved. All the others leave it out.", "The hull is built from a list of measured and predicted phases of these elements, in the same method. Most of those were relaxed by a learned potential and then loosely by DFT, which in a few left the potential's cell as it was.", "In our tests the cohesive energies of 22 transition metals missed by 0.4 eV per atom on average, and a compound carries its elements' errors in proportion.", "The states at the Fermi level are averaged over about 0.1 eV.", "A label such as Ba1 counts that element's sites, in the structure's order.", "The formation energy is relative to bcc Ba, fcc Cu, hcp Hf and trigonal Se.", "Our list of phases has no other structure of this formula, so none was compared."], "values": {"formation_energy_eV_per_atom": -1.605, "energy_above_hull_meV_per_atom": 60, "cohesive_energy_eV_per_atom": 4.8, "band_gap_eV": 0.0, "states_at_fermi_level_per_eV_per_atom": 0.42, "unenhanced_sommerfeld_coefficient_mJ_per_K2_per_mol_of_atoms": 0.98, "density_g_per_cm3": 6.24, "volume_Å3_per_atom": 26.97, "magnetic_order": "none", "formation_energy_with_spin_orbit_eV_per_atom": -1.605, "band_gap_with_spin_orbit_eV": 0.0, "states_at_fermi_level_with_spin_orbit_per_eV_per_atom": 0.4, "dimensions_of_bonding": 3, "is_polar": true, "nearest_neighbours_Å": {"Cu–Se": 2.36, "Hf–Se": 2.62, "Ba–Se": 3.15}, "neighbours": {"Ba1": "8 Se at 3.17 to 3.80 Å [1 more Se at 4.52 Å]", "Ba2": "9 Se (7 at 3.15 to 3.39 and 2 at 4.09 to 4.13 Å) and 2 Ba at 4.07 Å", "Cu": "4 Se (1 at 2.36, 2 at 2.39 and 1 at 2.55 Å) [CuSe₄ tetrahedron, angles 102 to 116°]", "Hf": "6 Se at 2.62 to 2.74 Å [HfSe₆ octahedron, angles 83 to 97°]", "Se1": "2 Cu at 2.39 Å (116° apart), 1 Hf at 2.73 Å and 3 Ba (1 at 3.80, 1 at 4.09 and 1 at 4.13 Å)", "Se2": "2 Hf at 2.71 Å (97° apart) and 3 Ba (2 at 3.33 and 1 at 3.34 Å)", "Se3": "1 Cu at 2.55 Å, 2 Hf at 2.74 Å and 3 Ba (1 at 3.39 and 2 at 3.40 Å)", "Se4": "1 Hf at 2.62 Å and 4 Ba (2 at 3.20 and 2 at 3.22 Å)", "Se5": "1 Cu at 2.36 Å and 4 Ba (2 at 3.15 and 2 at 3.17 Å)"}, "shortest_distances_of_other_pairs_Å": {"Cu–Hf": 3.38, "Ba–Cu": 3.84}, "lowest_mixture_of_other_formulas": [{"formula": "BaHfSe3", "space_group": "Pnma", "share_of_atoms": 0.556, "formation_energy_eV_per_atom": -1.942, "structure_is_from": "our own calculations"}, {"formula": "BaCuSe2", "space_group": "P4/nmm", "share_of_atoms": 0.444, "formation_energy_eV_per_atom": -1.32, "structure_is_by_analogy": true}], "energy_above_that_mixture_meV_per_atom": 60}, "structure": {"cell": {"a": 4.067, "b": 18.42, "c": 12.963}, "sites": [["Ba", "4a", 0, 0.1212, 0], ["Ba", "4a", 0, 0.1236, 0.3668], ["Cu", "4a", 0, 0.4373, 0.2625], ["Hf", "4a", 0, 0.1962, 0.6768], ["Se", "4a", 0, 0.0483, 0.6671], ["Se", "4a", 0, 0.3005, 0.0391], ["Se", "4a", 0, 0.3047, 0.3182], ["Se", "4a", 0, 0.3385, 0.6822], ["Se", "4a", 0, 0.4989, 0.422]], "relaxed_in": "r²SCAN+rVV10", "before_relaxation": {"source": "a calculated one from the Alexandria database", "space_group": "Cmc2_1", "cell": {"a": 4.103, "b": 18.932, "c": 13.083}, "sites": [["Ba", "4a", 0, 0.1205, 0], ["Ba", "4a", 0, 0.1232, 0.3712], ["Cu", "4a", 0, 0.4311, 0.2583], ["Hf", "4a", 0, 0.1989, 0.6775], ["Se", "4a", 0, 0.0562, 0.6614], ["Se", "4a", 0, 0.2965, 0.0398], ["Se", "4a", 0, 0.3025, 0.3184], ["Se", "4a", 0, 0.339, 0.684], ["Se", "4a", 0, 0.4966, 0.4144]]}}, "notes_on_the_results": {"notes": ["Through its 8 Se, Ba1 shares faces with 4 Ba, edges with 2 Ba, 2 Cu and 3 Hf, and corners with 4 Ba, 2 Cu and 3 Hf. Through its 9 Se, Ba2 shares faces with 4 Ba and 1 Hf, edges with 2 Ba, 2 Cu and 2 Hf, and corners with 6 Ba, 3 Cu and 3 Hf. Through its 4 Se, Cu shares edges with 4 Ba and 2 Hf, and corners with 5 Ba and 2 Cu (Cu–Se–Cu 116°). Through its 6 Se, Hf shares a face with 1 Ba, edges with 5 Ba, 2 Cu and 2 Hf, and corners with 6 Ba.", "No lower state came from starting with parallel or opposed spins. The first, coarse run had moments, which died in the relaxation."], "on_the_method": {"known_error": "On compounds with a large volume per atom in our tests, it missed measured formation enthalpies by 0.06 eV per atom and volumes by 1.7% on average. Its competing phases and elements may have used any of our builds. Put on one zero, their energies agreed within 0.13 meV per atom in nine of ten, but about one magnetic run in fifty ended in another state."}}, "run_times": {"relaxation_and_ground_state": ["The learned potential PET-MAD, first guess at the structure, which DFT may not use (18 atoms): 16 s on 4 vCPUs (AMD EPYC).", "r²SCAN+rVV10 single point (18 atoms, 20 k-points, spin-polarised): 41 s on 4 vCPUs (AMD EPYC).", "r²SCAN+rVV10 single point, 9 runs: from 15 s (18 atoms, 80 k-points, light settings) to 1.9 min (36 atoms, 40 k-points, spin-polarised, light settings) on 16 vCPUs (AMD EPYC), summing to 7.5 min.", "r²SCAN+rVV10 relaxation, 2 runs (18 atoms, 80 k-points, spin-polarised, 7 steps): 1.7 to 1.8 min each on 16 vCPUs (AMD EPYC).", "r²SCAN+rVV10 single point with band energies (18 atoms, 120 k-points, bands at 122 k-points): 59 s on 16 vCPUs (AMD EPYC).", "r²SCAN+rVV10 single point with density of states (18 atoms, 81 k-points, 648-point k-mesh for the density of states): 61 s on 16 vCPUs (AMD EPYC).", "r²SCAN+rVV10+SOC single point with density of states (18 atoms, 81 k-points, 648-point k-mesh for the density of states): 2.1 min on 16 vCPUs (AMD EPYC).", "Together these used 4.1 vCPU-hours."]}}